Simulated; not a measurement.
{"property": "adsorption energy", "adsorbate": "SiH2Cl2", "adsorbate_name": "dichlorosilane", "adsorbate_formula": "H2Cl2Si", "surface": "Pt(111), with a quarter layer of O in fcc hollows (2×2)", "series": ["Adsorption of the chlorosilanes on Pt(111), with a quarter layer of O in fcc hollows (2×2), changing the number of Cl", "Adsorption of SiH2Cl2 on metals with adsorbed O, changing the metal, with its usual cover of O"], "definition": "The energy of the slab with one adsorbate, less those of the relaxed clean slab and the free adsorbate, so that a negative one means binding. It has no zero-point, thermal or spin–orbit term.", "method": "Plane-wave PAW DFT, with a dipole correction and Gaussian smearing of 0.2 eV, extrapolated to none. r²SCAN+rVV10 relaxed the slabs at a cutoff of 570 eV with a shifted 2×2 mesh, and their energies are single points with a Γ-centred 3×3 mesh. rev-vdW-DF2 and vdW-DF2 each relaxed the lowest structure and its references again, with no search of its own (so a looser form may be lower in it) and with the slab scaled to its own lattice, at 510 eV (570 for vdW-DF2). The free adsorbate is in a box, at Γ with 0.01 eV of smearing. The DFT code's cutoffs are the middle of a smooth edge, and its single points have its search for lower electronic states. The slab's runs have no spin.", "slab": "The slab was cut from the bulk crystal, with 4 atomic layers. The lowest 2 are held at the bulk's places. Its cell has 64 Pt and 4 O, and one adsorbate on one side, which is 0.94 per nm².", "search": "The learned potential PET-MAD with D3 and another learned potential proposed poses from 208 starts and 48 further moves. DFT took a few steps in 10 trials, and went on to relax 5. The search was for the whole molecule, and didn't look for its reactions, whose products may lie much lower. Starts were put in contact, so a barrier may lie between the gas and a structure here.", "known_errors": "This sort of face wasn't checked against measurements. On others r²SCAN+rVV10 mostly bound small adsorbates too strongly, with mean errors of 23% for atoms, radicals and CO on bare metals, 31% for other molecules there and 41% on bare conducting compounds. Against the RPA on its own structures, on Cu, Ru, Mo and TiN, r²SCAN+rVV10 bound molecules more strongly by 0.42 eV on average (44%, in 38 cases), and atoms and radicals by 0.45 eV (12%, in 17). rev-vdW-DF2 did so by 21% and 13%. In 70 random cases, two searches that were at least as thorough as this one differed by over 0.05 eV in five (by up to 1.2 eV, or about 50%), and in a sixth only one of them found a minimum with the molecule whole. So a lower structure is missed in a few per cent or more. In 25 cases, 1.3 to 2 times the area moved the energy by 0.02 eV on average (1%), and 0.19 at most. On ten metallic faces two more held layers moved CO's and O's energies by 0.06 eV on average (2%), and by 0.13 at most.", "adsorption_energy_eV": {"r²SCAN+rVV10": -0.73, "rev-vdW-DF2": -0.59, "vdW-DF2": -0.42}, "agreement": "The 3 functionals agree on the sign. They span 0.31 eV, or 42% of r²SCAN+rVV10's value.", "lower_product_from_another_start": {"about": "So in r²SCAN+rVV10 the whole adsorbate is at best metastable. The barrier to this wasn't calculated and may be high, and other products may lie lower.", "binding": "It is split into Cl2Si (bonded to the surface's O and Pt), H (bonded to the surface's Pt) and OH (with O from the slab, with no bond to the surface). Within the adsorbate 2 Si–H bonds opened. Within the slab 3 Pt–O bonds opened.", "energy_from_the_same_zero_eV": {"r²SCAN+rVV10": -3.93, "rev-vdW-DF2": -3.55, "vdW-DF2": -2.71}}, "log10_of_the_desorption_rate_per_s": {"about": "Only an estimate, which takes the binding energy for the barrier. Its prefactor of 1e16 per second is assumed, and could be off by two or three powers of ten. Each 0.1 eV of error in the energy is about another, and r²SCAN+rVV10 mostly binds too strongly, so the true rate is probably higher, and may lie outside the range. A reaction may come first.", "150 °C": {"r²SCAN+rVV10": 7, "range_over_the_functionals": [7, 11]}, "300 °C": {"r²SCAN+rVV10": 10, "range_over_the_functionals": [10, 12]}}, "in_r²SCAN+rVV10": {"geometry": {"about": "A bond here is a distance within 0.4 Å of the sum of two covalent radii, or 0.3 Å with H.", "binding": "1 of its H is bonded to 1 Pt of the surface.", "bonds_to_the_surface": {"adsorbate H (which had bonds to 1 Si) to surface Pt": {"ang": [1.8], "bond_index_ICOBI": [0.14]}}, "height_of_its_lowest_Si_over_the_outermost_O_ang": 2.07, "its_most_changed_bonds_free_and_adsorbed_ang": {"Si–H": [[1.473, 1.544], [1.473, 1.473]], "Si–Cl": [[2.04, 2.025], [2.04, 2.026]]}, "largest_move_in_the_slab_but_for_H_ang": {"Pt": 0.06}, "shortest_distance_to_its_periodic_images_ang": 7.74}, "parts_of_the_energy_eV": {"straining_the_slab": 0.03, "straining_the_adsorbate": 0.06, "joining_the_two_in_those_shapes": -0.82}, "rVV10's_term_within_the_whole_eV": -0.39, "bader_charges_e": {"net_on_the_adsorbate's_atoms": 0.12, "at_its_closest_bonds_before_and_after": {"adsorbate H (which had bonds to 1 Si)": [-0.68, -0.56], "surface Pt": [-0.06, -0.05]}}, "dipole_of_the_free_adsorbate_debye": 1.12, "work_function_clean_and_covered_eV": [5.89, 5.43], "d_band_centre_of_the_clean_site_from_the_fermi_level_eV": {"Pt": -2.42}, "vibrations": {"about": "Harmonic and unscaled. The slab is fixed. Modes against the surface are rough, and those under 100 cm⁻¹ aren't listed.", "free_per_cm": [2277, 2264, 956, 874, 713, 596, 584, 522, 186], "adsorbed_per_cm": [2265, 1875, 850, 795, 599, 588, 549, 502, 212, 187], "change_of_zero_point_energy_on_adsorption_eV": -0.02}, "other_relaxed_structures": [{"binding": "Its Cl is near enough to the surface's Pt for a long or partial bond.", "closest_bonds": ["adsorbate Cl (which had bonds to 1 Si) to surface Pt, 2.83 Å"], "energy_from_the_same_zero_eV": -0.6}, {"binding": "1 of its Cl is bonded to 1 Pt of the surface.", "closest_bonds": ["adsorbate Cl (which had bonds to 1 Si) to surface Pt, 2.70 Å"], "energy_from_the_same_zero_eV": -0.59}], "structure": {"about": "In Å, from the slab's nearest atom, with z along the outward normal.", "cell_ang": [[11.102, 0.0, 0.0], [-5.551, 9.615, 0.0], [0.0, 0.0, 29.0]], "adsorbate": ["Si -0.04 -0.23 3.27", "H -0.06 1.00 4.09", "H 0.00 0.20 1.79", "Cl -1.72 -1.31 3.58", "Cl 1.64 -1.29 3.65"], "nearest_atoms_of_the_slab": ["Pt 0.00 0.00 0.00", "Pt -1.35 2.45 0.06", "Pt 1.34 2.44 0.04", "O 2.77 1.60 1.20", "O -2.77 1.60 1.20", "Pt 2.78 -0.06 0.06", "Pt -2.80 -0.06 0.06", "Pt 1.44 -2.39 0.06", "Pt -1.45 -2.39 0.04", "O 0.00 -3.21 1.20"]}}, "as_the_other_functionals_relaxed_it": {"rev-vdW-DF2": {"lattice_longer_by_percent": 0.7, "bond_from_its_H_to_Pt_ang": 1.83}, "vdW-DF2": {"lattice_longer_by_percent": 4.9, "binding": "Its H is near enough to the surface's Pt for a long or partial bond.", "distance_from_its_H_to_Pt_ang": 2.06}}, "orbital_levels_from_the_vacuum_eV": {"about": "An empty level within 1.2 eV of the vacuum is left out.", "r²SCAN+rVV10": {"free_adsorbate": {"highest_filled": -8.08}}}, "runs_below": "They are those on the slab with its adsorbate, and any that ran out of memory. The references' had like inputs, and are left out with their warnings. The first steps were stopped after six on purpose, which the DFT code can call a failure.", "run_times": ["relaxations with a learned potential, and not DFT (73 atoms): 15 s on one shared H100.", "search for poses with the learned potential PET-MAD-S 1.6.0 and D3 (73 atoms): 712 s on 16 vCPUs (Intel Xeon).", "r²SCAN+rVV10 first steps from several poses in the DFT code, 3 runs (73 atoms): 521 to 1,173 s each on 8 vCPUs (AMD EPYC, Intel Xeon).", "r²SCAN+rVV10 relaxation, 4 runs (73 atoms): 85 to 931 s each on 8 vCPUs (AMD EPYC, Intel Xeon).", "r²SCAN+rVV10 forces at displaced structures, for vibrations, in the DFT code (73 atoms): 2,460 s on 8 vCPUs (AMD EPYC).", "r²SCAN+rVV10 single point, 4 runs (73 atoms): 635 to 1,452 s each on 8 vCPUs (Intel Xeon).", "rev-vdW-DF2 relaxation, 2 runs (73 atoms): 174 to 231 s each on 8 vCPUs (AMD EPYC, Intel Xeon).", "rev-vdW-DF2 single point, 2 runs (73 atoms): 113 to 164 s each on 8 vCPUs (Intel Xeon).", "vdW-DF2 relaxation, 2 runs (73 atoms): 569 to 770 s each on 8 vCPUs (Intel Xeon).", "vdW-DF2 single point, 2 runs (73 atoms): 67 to 145 s each on 16 vCPUs (AMD EPYC, Intel Xeon)."]}